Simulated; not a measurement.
{"formula": "Ba3V2O8", "space_group": "R-3m", "property": "relaxed structure and ground state", "method": {"name": "vdW-DF3-opt2", "program": "VASP 6.6.1", "in_general": "The crystal is relaxed with density functional theory in VASP, a plane-wave PAW code, using vdW-DF3-opt2, a nonlocal van der Waals functional, with spin. DFT starts from a learned potential's guess (PET-MAD or PET-OMat) where that lies near the starting structure, and from the starting structure too where the guess goes far. A few collinear magnetic orders are tried wherever a moment survives, and the relaxation keeps the starting symmetry unless such an order lowers it. All this is at 0 K, for perfectly ordered crystals, without zero-point energy, spin–orbit coupling or a Hubbard U. VASP gives the energies, forces and stresses, and our own optimiser moves the atoms and the cell, with the stress corrected for the finite cutoff."}, "structure": {"cell": {"a": 5.761, "c": 21.302}, "sites": [["Ba", "3a", 0, 0, 0], ["Ba", "6c", 0, 0, 0.2051], ["V", "6c", 0, 0, 0.4072], ["O", "6c", 0, 0, 0.3271], ["O", "18h", 0.1624, 0.8376, 0.5654]], "relaxed_in": "vdW-DF3-opt2", "starting_structure": "a measured one from the Crystallography Open Database", "before_relaxation": {"space_group": "R-3m", "cell": {"a": 5.773, "c": 21.339}, "sites": [["Ba", "3a", 0, 0, 0], ["Ba", "6c", 0, 0, 0.2051], ["V", "6c", 0, 0, 0.4073], ["O", "6c", 0, 0, 0.3282], ["O", "18h", 0.1616, 0.8384, 0.5655]]}}, "values": {"volume_Å3_per_atom": 15.7, "density_g_per_cm3": 5.22, "formation_energy_eV_per_atom": -3.105, "band_gap_eV": 3.72, "least_direct_gap_eV": 3.89, "magnetic_order": "none"}, "measured": ["Measured at an unlisted temperature: a = 5.773 Å and c = 21.339 Å (Solid State Sciences 10, 370, 2008; COD 9017819). The relaxed volume is 0.6% smaller. In the measured cell, the relaxed fractional coordinates put every atom within 0.03 Å of its measured place."], "notes_on_the_results": {"notes": ["Relaxed Ba₃V₂O₈: space group R-3m, 13 atoms in the primitive cell, 15.70 Å³ per atom, 5.22 g/cm³", "Neighbours: Ba1 has 12 O (6 at 2.75 and 6 at 3.33 Å). Ba2 has 10 O (1 at 2.60, 3 at 2.79 and 6 at 2.94 Å). V has 4 O (1 at 1.71 and 3 at 1.72 Å) [VO₄ tetrahedron]. O1 has 1 V at 1.71 Å and 4 Ba (1 at 2.60 and 3 at 3.33 Å). O2 has 1 V at 1.72 Å and 4 Ba (1 at 2.75, 1 at 2.79 and 2 at 2.94 Å). The shortest Ba–V distance is 3.52 Å, Ba–Ba 3.71 Å and V–V 3.95 Å.", "Formation energy: −3.105 eV per atom, from bcc Ba (space group Im-3m), bcc V (space group Im-3m) and O₂ molecules.", "Magnetism: no moments survive from a start with parallel spins.", "Band gap (vdW-DF3-opt2): 3.72 eV, indirect, from the zone-boundary point k = (0, 0, 1.5) to the zone-boundary point k = (0.5, 0, 0.5). The least direct gap is 3.89 eV, at the zone-boundary point k = (0.5, 0, 0.5). Here k is in the reciprocal axes of the conventional cell."]}, "run_times": {"this_calculation": ["VASP, vdW-DF3-opt2 single point, 2 runs (13 atoms): 62 s (25 k-points, spin-polarised, light settings) and 89 s (108 k-points) on 16 vCPUs.", "The learned potential PET-OMat, finite-difference Hessian to precondition DFT's relaxation (13 atoms): 8 s on 4 vCPUs (Intel Xeon).", "VASP, vdW-DF3-opt2 relaxation (13 atoms, 25 k-points, 4 steps): 2.4 min on 16 vCPUs (AMD EPYC).", "VASP, vdW-DF3-opt2 single point with band energies (13 atoms, 4×4×4 k-mesh, bands at 95 k-points): 3.2 min on 16 vCPUs (AMD EPYC).", "Together these used 2.2 vCPU-hours."]}}